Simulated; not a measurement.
{"step": "Al(C2H5)3* → Al(C2H5)2* + C2H5*", "covered_by": "CO*, 4 in the cell, or 4.3 a nm²", "face": "NiAl(110)", "about": "Part of a network of reactions for the thermal atomic layer deposition of NiAl on itself. The slab was cut from the crystal at rev-vdW-DF2's lattice (a = 2.881 Å), and is 6.2 Å thick, with its lowest 50% of atoms held and Al and Ni outermost. In rev-vdW-DF2 it had the lowest surface energy of 8 endings of 5 low-index faces that aren't polar, each in its smallest cell, at chemical potentials midway between those of the film's equilibria with its two neighbouring solids. In rev-vdW-DF2's tests of this slab with Cl, CO and an adatom, a finer k-mesh than the energies' moved an energy of adsorption by up to 0.02 eV (1.2%), a wider cell (where the site was the same) by 0.01 eV (1.1%), and more held layers by 0.04 eV (2.9%), where the percentages are of those energies' mean size.", "method": "Plane-wave PAW DFT in our DFT code. rev-vdW-DF2 made the structures and vibrations, from starts that learned potentials proposed, and r²SCAN+rVV10, optB88-vdW and RPBE are single points on those structures. optB88-vdW is close kin to rev-vdW-DF2, so their agreement shows little. RPBE has no dispersion, so it binds large fragments too weakly, to the slab and to each other. A star marks what is adsorbed. Energies are electronic, with no zero-point energy unless they say so. PET-MAD ran with D3 dispersion. The slab is Al32Ni32, with its lowest 32 atoms held, in a cell of 0.94 nm² by 25 Å, with a dipole correction. Its k-mesh is 2×2 shifted for structures and 3×3 for energies, which are extrapolated from a Gaussian smearing of 0.2 eV. Each energy had a search for lower electronic states. rev-vdW-DF2's also tested for a magnet, and the other methods have spin only where it found one. In a bond or a structure the slab's atoms are marked (s) and the layer's (l), and z is from the slab's highest atom under the layer alone. Atoms count as bonded within 1.22 times the sum of their covalent radii plus 0.1 Å, and hollows of different stacking aren't told apart. Wavenumbers are with the slab held still, so by the reduced mass the stretch of a bond to one of its atoms is too low, by up to about half where that atom is much the lighter. The layer is held still too, so the stretch of a heavy atom's bond to one of its light atoms can be several times too low. The layer's copies are spectators, and whatever the equation names is added to them. Every structure has that same count, which stay whole on the slab but are arranged anew, and its energy is taken against the layer alone, as its own search arranged it, which needn't be the lowest way. What is added can squeeze the spectators into the rest of a small cell, which can cost more than on a wide face at this coverage. Only a metal atom that is added, bare or in a complex, may bond to spectators, and not if one of its ligands is their like. Any other bond to one counts as another species, and so as another step. Whether such a layer would form, or last at a process's temperature, isn't tested here. Each reactant and product is at its lowest found, in a cell of its own with the whole layer. But Al(C2H5)3* was sought by landing the free molecule, so a lower form may lie behind a barrier. A path may pass through such a form, and the values still count from the given one.", "the_layer_alone_in_rev-vdW-DF2": {"copies_by_their_bonds": {"C to 1 Ni": 4}}, "search": "The learned potential PET-MAD began 18 scans and 40 guesses with the bonds half made, tried tops in 64 further arrangements of the spectators, and refined the lowest. DFT tried 3 of its lowest paths, and a lower one may exist. Moves between sites, of the spectators too, are taken to be faster than the step.", "known_errors": ["Against 15 barriers of small molecules on Ru, Rh, Ir and NiAl, derived from measurements (three are those of functionals that match molecular beams, one of them RPBE), the mean absolute error was 0.41 eV (46% of the mean size) in rev-vdW-DF2, 0.50 (55%) in r²SCAN+rVV10, 0.35 (39%) in optB88-vdW and 0.16 (18%) in RPBE. On average rev-vdW-DF2 put the 7 from the gas 0.56 eV (77%) too low, the 5 splittings on the surface 0.29 eV (31%) too low and the 3 recombinations 0.28 eV (22%) too high. In rev-vdW-DF2, 29 differences between them of over 0.2 eV (0.87 on average) were 58% off, and 86% had the right sign. So rev-vdW-DF2 missed our pass mark (0.2 eV and 25%, with differences under 50% off and 85% right in sign). RPBE met it. Trends between faces are barely tested. No measured case had a halogen, a precursor or a large ligand, or was on Mo or a silicide.", "In all 26 whole reactions that were checked against tabulated enthalpies (of metal halides, carbonyls and RuO₄), all four methods put the way from the gaseous precursor to the film too far uphill, by a mean 1.6 to 1.9 eV a molecule (47% to 57% of the mean size). Their spread doesn't show this error, and how it's shared among the steps is unknown.", "That check is of clean faces. Among spectators only two values were checked, water's binding among O on Ru and CO's barrier to burning among O on Rh (with 0.44 of a layer, against the measured 0.5), and the mean absolute error was 0.18 eV (20% of the mean size) in rev-vdW-DF2, 0.33 (37%) in r²SCAN+rVV10, 0.18 (21%) in optB88-vdW and 0.27 (30%) in RPBE. These are too few for a pass.", "A lower arrangement may exist. A fragment that is no step's reactant has seldom had such a start.", "Of 161 random states and tops on covered faces, a search twice as long from another seed found one lower by over 0.1 eV for 29 (18%), by 1.12 eV at most, and only a higher one for 25. It found one for 1 of the 2 that had none.", "In 14 random cases with no spin in the narrower cells, VASP's r²SCAN+rVV10 gave the saddles' heights over their two ends within 0.008 eV of this program's on average (1.0% of their mean size), and 0.04 eV at worst."], "outcome": "The top is a saddle that was converged on DFT's forces, with a negative curvature along its mode. DFT relaxations from its two sides gave the structures before and after it. Those could stop at 0.05 eV/Å, so either may be a shelf and no true minimum.", "top_above_the_reactants_eV": {"covered": {"rev-vdW-DF2": 0.16, "r²SCAN+rVV10": 0.16, "optB88-vdW": 0.15, "RPBE": 0.11, "range": "0.05 eV, 34% of their mean size (0.01 eV without RPBE)"}, "clean": {"r²SCAN+rVV10": 0.19, "optB88-vdW": 0.27, "RPBE": 0.26}}, "top_above_the_free_molecule_eV": {"covered": {"rev-vdW-DF2": -1.02, "r²SCAN+rVV10": -1.26, "optB88-vdW": -1.11, "RPBE": 0.91, "range": "2.17 eV, 202% of their mean size (0.24 eV without RPBE)", "signs": "differ, but only by RPBE's"}, "clean": {"r²SCAN+rVV10": -1.18, "RPBE": 0.42}}, "rise_of_the_top_from_the_clean_face_eV": {"r²SCAN+rVV10": -0.08, "optB88-vdW": -0.13, "RPBE": 0.48, "signs": "differ, but only by RPBE's"}, "entrance": "PET-MAD pressed the molecule through the layer onto the slab and lifted it off in several ways, and DFT relaxed only the highest point of the lowest one or two, with the height of its centre held and springs that keep its bonds from stretching far, which can raise it. A point whose layer then moved by over 0.8 Å is passed over, so the easiest way in may be lower. It lay 4.6 Å from the slab, and at -0.18 eV against the free molecule in rev-vdW-DF2. So no clear barrier over the gas was seen, but the potential may hide one further in.", "rates": {"about": "By transition-state theory, at kT/h over the highest in free energy of the top and the two sides, with no tunnelling, diffusion or count of equivalent paths. Where two fragments meet, a constant is per site, and is to be multiplied by both coverages. The adsorbate's atoms vibrate harmonically on a rigid slab, with imaginary modes and those under 50 cm⁻¹ raised to that, which understates the entropy of what is loosely bound. They leave out the layer's own vibrations and the entropy of its arrangements. The products apart have no energy here, so no rise to them is counted.", "°C": [200, 300, 400], "forward": {"rev-vdW-DF2_zero_point_change_to_the_top_eV": -0.05, "rev-vdW-DF2_prefactor_over_the_top_at_300_°C_per_s": "2.2e+13", "log10_rate_constant_per_s": {"rev-vdW-DF2": [12.1, 12.3, 12.5], "r²SCAN+rVV10": [12.1, 12.3, 12.6], "optB88-vdW": [12.1, 12.4, 12.6], "RPBE": [12.6, 12.8, 13.0], "range": [0.5, 0.5, 0.5], "range_without_RPBE": [0.0, 0.1, 0.1]}}, "from_the_gas": {"about": "Of an ideal gas that is trapped at every collision, and then either leaves or takes this step, on 15 sites a nm². It assumes a free way to where the path begins, which may be a ready hole in the layer, so the real chance may be orders of magnitude lower.", "collisions_per_site_and_s_at_10_Pa": [7600.0, 6900.0, 6300.0], "log10_chance_per_collision_if_the_way_in_is_free": {"rev-vdW-DF2": [0.0, 0.0, 0.0], "r²SCAN+rVV10": [0.0, 0.0, 0.0], "optB88-vdW": [0.0, 0.0, 0.0], "RPBE": [-16.2, -14.4, -13.1], "range": [16.2, 14.4, 13.1], "range_without_RPBE": [0.0, 0.0, 0.0]}}}, "in_rev-vdW-DF2": {"apart": {"Al(C2H5)3*": "Al to 2 Al and 2 Ni; C to 1 Ni"}, "along_the_path": {"before": {"eV_against_the_top_on_the_structures_mesh": -0.16, "parting_Al1–C16_Å": 2.4, "bonded": "Al to 2 Al and 2 Ni; C to 1 Ni"}, "top": {"eV_against_the_top_on_the_structures_mesh": 0.0, "parting_Al1–C16_Å": 3.26, "bonded": "Al to 2 Al and 1 Ni; C to 1 Al and 1 Ni"}, "after": {"eV_against_the_top_on_the_structures_mesh": -0.15, "parting_Al1–C16_Å": 3.27, "bonded": "Al to 2 Al and 2 Ni; C to 1 Al"}}, "at_the_top": {"bonds_to_the_slab_Å": {"Al1–Ni(s)": [2.37], "Al1–Al(s)": [3.05, 3.1], "C16–Al(s)": [2.21], "C16–Ni(s)": [2.27]}, "own_bonds_Å": {"Al1–C2": 2.01, "C2–C5": 1.53, "Al1–C9": 1.99, "C9–C12": 1.54, "C16–C19": 1.53}, "bader_charge_e": 0.09, "bader_charges_e": {"Al1": 1.99, "C2": -0.66, "C5": 0.04, "C9": -0.65, "C12": 0.03, "C16": -0.52, "C19": 0.04}, "work_function_eV": {"the_layer_alone": 5.25, "with_it": 4.75}, "wavenumbers_cm-1": "177i 59 69 73 80 96 121 123 130 145 162 166 199 201 224 231 245 269 305 315 512 547 593 609 862 884 890 923 932 938 961 978 983 1130 1151 1154 1193 1203 1207 1316 1354 1357 1366 1382 1389 1420 1426 1439 1444 1448 1452 2879 2883 2902 2905 2919 2923 2928 2929 2979 2980 2982 2986 2999 3001 3002", "to_the_nearest_spectators_Å": ["H17–C(l) 2.56", "H17–C(l) 2.70", "H10–C(l) 2.77"], "structure_Å": "Al1 0.00 0.00 2.05; C2 -1.20 1.24 3.08; H3 -0.54 2.12 3.27; H4 -2.02 1.66 2.47; C5 -1.73 0.70 4.41; H6 -2.43 -0.13 4.26; H7 -0.92 0.34 5.06; H8 -2.28 1.48 4.97; C9 0.99 -1.18 3.31; H10 1.55 -2.00 2.82; H11 0.23 -1.68 3.94; C12 1.94 -0.36 4.20; H13 2.74 0.12 3.61; H14 1.41 0.44 4.73; H15 2.44 -0.99 4.95; C16 -2.54 -2.04 1.88; H17 -3.38 -1.39 2.19; H18 -1.69 -1.43 2.25; C19 -2.58 -3.33 2.70; H20 -1.63 -3.88 2.64; H21 -2.76 -3.10 3.76; H22 -3.37 -4.01 2.37; Al(s) 1.26 -1.87 -0.07; Al(s) -2.01 0.55 -0.17; Ni(s) 0.45 0.44 -0.23; Al(s) -3.65 -1.85 -0.02; Ni(s) -1.26 -1.85 0.01; C(l) -4.64 0.79 1.69; C(l) -5.95 -2.08 1.76; C(l) 2.03 -4.50 1.74"}}, "notes": ["In RPBE the reactant lies above the free molecule at this structure, so barriers and rates from that state mean little there."], "doubts": ["Some of these results are doubtful; see the notes after them."], "notes_on_the_results": {"doubts": ["On PET-MAD 12 of 56 starts of Al(C2H5)3* broke up, so it may split where it reaches the slab, as most of those starts put it in a ready hole in the layer. Its state is only the lowest that stayed whole."]}, "run_times": ["a search for a fragment's layers with the learned potential PET-MAD (104 atoms): 2,151 s on 16 vCPUs (AMD EPYC).", "anneals by molecular dynamics, and relaxations with a learned potential, and not DFT (72 atoms): 95 s on one shared H100.", "relaxations with a learned potential, and not DFT (72 atoms): 1 s on one shared H100.", "rev-vdW-DF2 relaxation of a slab in our DFT code, 5 runs (72 atoms): 40 to 145 s each on 16 vCPUs (AMD EPYC).", "rev-vdW-DF2 single point on a slab in our DFT code, with a search for lower electronic states, 4 runs (72 to 94 atoms): 35 to 283 s each on 16 vCPUs (AMD EPYC, Intel Xeon).", "a search for a fragment's poses with the learned potential PET-MAD (86 atoms): 946 s on 16 vCPUs (AMD EPYC).", "a search for a step's saddles with the learned potential PET-MAD, 2 runs (86 to 94 atoms): 812 to 2,027 s each on 16 vCPUs (AMD EPYC).", "a search for a fragment's poses among spectators with the learned potential PET-MAD (94 atoms): 807 s on 16 vCPUs (AMD EPYC).", "rev-vdW-DF2 search for a saddle and its ends in our DFT code, with the learned potential PET-MAD choosing the steps (94 atoms): 601 s on 16 vCPUs (AMD EPYC).", "r²SCAN+rVV10 single point on a slab in our DFT code, with a search for lower electronic states, 2 runs (72 to 94 atoms): 113 to 178 s each on 16 vCPUs (AMD EPYC).", "optB88-vdW single point on a slab in our DFT code, with a search for lower electronic states, 2 runs (72 to 94 atoms): 130 to 311 s each on 16 vCPUs (Intel Xeon).", "RPBE single point on a slab in our DFT code, with a search for lower electronic states, 2 runs (72 to 94 atoms): 25 to 37 s each on 16 vCPUs (AMD EPYC, Intel Xeon).", "rev-vdW-DF2 force constants of an adsorbate by finite differences in our DFT code, 4 runs (94 atoms): 522 to 968 s each on 16 vCPUs (AMD EPYC, Intel Xeon)."]}